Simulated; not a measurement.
{"formula": "Rb2Cu2PuS4", "space_group": "C2/m", "property": "altermagnetism and spin splitting", "method": {"name": "r²SCAN", "program": "dft", "known_error": "Its classing of a given order agreed with a second analysis for all 137 antiferromagnets in our tests, so it is as sure as the calculated order and structure."}, "notes": ["These values belong to the calculated collinear order, which may well not be the real one, and another order would have others.", "In the calculated order, spins are opposed in half of the Pu–Pu pairs at 3.99 Å. The real crystal's pattern can be another.", "The values leave out spin–orbit coupling.", "The remaining notes are on the crystal's structure and ground state.", "A partly filled 5f shell has several states in r²SCAN, and a calculation can end in one that is up to 0.1 eV per atom above the lowest, with another gap and another ranking of the magnetic orders.", "The moments on plutonium are the spins alone, without the orbital moment, which opposes the spin and is usually as large or larger. The real moments on plutonium, and their order, may be quite different, or they may vanish. With five 5f electrons plutonium's real moment is about 1 μB at most, and with six it is zero, so a larger spin here doesn't mean a larger real moment.", "r²SCAN puts the filled 5f levels of plutonium too high and the empty ones too low, so the real gap may be much wider than r²SCAN's.", "The ground state's band edges weren't searched for again with spin–orbit coupling, so its gap with that may be too wide. The ground state's two gaps alone don't show whether spin–orbit coupling has inverted the bands.", "With spin–orbit coupling a gap in r²SCAN is usually too narrow, unless the bands are inverted, so it needn't be nearer the real one than the gap without.", "r²SCAN can choose the wrong magnetic order, or give one to a crystal that really has none."], "caution": "The crystal's structure or ground state is in some doubt; see the notes after the results.", "values": {"is_altermagnet": false, "largest_spin_moment_within_a_sphere_μB": 4.21}, "structure": {"cell": {"a": 14.458, "b": 3.993, "c": 7.775, "beta": 109.19}, "sites": [["Rb", "4i", 0.1368, 0, 0.5611], ["Cu", "4i", 0.3199, 0, 0.0171], ["Pu", "2a", 0, 0, 0], ["S", "4i", 0.1974, 0, 0.1598], ["S", "4i", 0.4774, 0, 0.2231]], "relaxed_in": "r²SCAN", "starting_structure": "a calculated one from the Alexandria database"}, "ground_state": {"method": "r²SCAN", "program": "dft", "energy_above_hull_meV_per_atom": 0, "magnetic_order": "antiferromagnetic", "kind_of_order_is_decided_in_this_method": false}, "notes_on_the_results": {"notes": ["It isn't an altermagnet, since a translation takes one spin's atoms to the other's, which makes the two spins' bands the same at every k-point. None of the orders that were searched is one.", "The remaining notes are on the crystal's structure and ground state.", "The magnetic order is undecided, since the lowest states are too close to rank with confidence.", "The gap depends on the order: in r²SCAN and on the same k-points, another state, with a net moment of 4.0 μB per formula unit, has a gap that is 0.11 eV narrower."]}}